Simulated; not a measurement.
{"formula": "C18H14BrN3O2", "space_group": "P-1", "property": "relaxed structure and formation energy", "method": {"name": "r²SCAN+rVV10", "program": "dft", "known_error": "On molecular and organic crystals with hydrogen in our tests, none with a Hubbard U, it put 14 formation energies 0.1 eV per atom below their measured enthalpies, and made volumes 5% too small, on average. Its competing phases and elements may have used any of our builds. Put on one zero, their energies agreed within 0.13 meV per atom in nine of ten, but about one magnetic run in fifty ended in another state."}, "notes": ["The hull is built from a list of measured and predicted phases of these elements, in the same method. Most of those were relaxed by a learned potential and then loosely by DFT, which in a few left the potential's cell as it was.", "The formation energy leaves out zero-point energy, which matters with so much hydrogen.", "The cohesive energy is relative to free atoms, and not to free molecules.", "An organic compound can lie far above the hull and still keep, since its bonds change only over high barriers.", "The groups are judged by their atoms' distances, and leave out bonds to metals.", "A label such as C1 counts that element's sites, in the structure's order.", "The formation energy is relative to graphite, H₂ molecules, O₂ molecules, N₂ molecules and solid Br₂.", "Our list of phases has no other structure of this formula, so none was compared."], "caution": "Some of these results are doubtful; see the notes after them.", "structure": {"cell": {"a": 8.092, "b": 10.317, "c": 10.649, "alpha": 61.93, "beta": 79.14, "gamma": 71.66}, "sites": [["C", "2i", 0.0128, 0.0217, 0.2429], ["C", "2i", 0.0414, 0.5501, 0.6478], ["C", "2i", 0.0945, 0.3977, 0.745], ["C", "2i", 0.1143, 0.7443, 0.3928], ["C", "2i", 0.1314, 0.6006, 0.5161], ["C", "2i", 0.1298, 0.863, 0.7223], ["C", "2i", 0.1875, 0.9547, 0.5693], ["C", "2i", 0.2363, 0.2999, 0.71], ["C", "2i", 0.2306, 0.4688, 0.0169], ["C", "2i", 0.247, 0.7233, 0.2822], ["C", "2i", 0.25, 0.3124, 0.0785], ["C", "2i", 0.2725, 0.4972, 0.4827], ["C", "2i", 0.3047, 0.5296, 0.0772], ["C", "2i", 0.3286, 0.3457, 0.5785], ["C", "2i", 0.3418, 0.2174, 0.2014], ["C", "2i", 0.3968, 0.4345, 0.2011], ["C", "2i", 0.4133, 0.2788, 0.2632], ["C", "2i", 0.4733, 0.5016, 0.2681], ["H", "2i", 0.0077, 0.992, 0.8477], ["H", "2i", 0.0245, 0.3556, 0.847], ["H", "2i", 0.0691, 0.3728, 0.3267], ["H", "2i", 0.0841, 0.772, 0.727], ["H", "2i", 0.1428, 0.0369, 0.2312], ["H", "2i", 0.1591, 0.5422, 0.9206], ["H", "2i", 0.1955, 0.2647, 0.0294], ["H", "2i", 0.2415, 0.8129, 0.7891], ["H", "2i", 0.2936, 0.6508, 0.0287], ["H", "2i", 0.3574, 0.0957, 0.252], ["H", "2i", 0.438, 0.2665, 0.5544], ["H", "2i", 0.4267, 0.5855, 0.6583], ["H", "2i", 0.4823, 0.2047, 0.3605], ["H", "2i", 0.4686, 0.4089, 0.8133], ["O", "2i", 0.2734, 0.8148, 0.1603], ["O", "2i", 0.2938, 0.9026, 0.4954], ["N", "2i", 0.0087, 0.8768, 0.3753], ["N", "2i", 0.1033, 0.1066, 0.5216], ["N", "2i", 0.3399, 0.5723, 0.3458], ["Br", "2i", 0.3073, 0.0955, 0.8495]], "relaxed_in": "r²SCAN+rVV10", "before_relaxation": {"source": "a measured one from the Crystallography Open Database", "space_group": "P-1", "cell": {"a": 8.289, "b": 10.319, "c": 10.725, "alpha": 62.24, "beta": 79.44, "gamma": 71.47}, "sites": [["C", "2i", 0.0087, 0.0231, 0.2476], ["C", "2i", 0.0415, 0.5514, 0.6466], ["C", "2i", 0.0946, 0.399, 0.7426], ["C", "2i", 0.1125, 0.7454, 0.3951], ["C", "2i", 0.1301, 0.6014, 0.5167], ["C", "2i", 0.137, 0.8633, 0.7189], ["C", "2i", 0.1904, 0.955, 0.5676], ["C", "2i", 0.2344, 0.3012, 0.7083], ["C", "2i", 0.2351, 0.4685, 0.0173], ["C", "2i", 0.2435, 0.7242, 0.2854], ["C", "2i", 0.255, 0.3127, 0.0774], ["C", "2i", 0.269, 0.4979, 0.4841], ["C", "2i", 0.3054, 0.5296, 0.0788], ["C", "2i", 0.3251, 0.3471, 0.5782], ["C", "2i", 0.3431, 0.2179, 0.2003], ["C", "2i", 0.3937, 0.4351, 0.2027], ["C", "2i", 0.4104, 0.2798, 0.2635], ["C", "2i", 0.4675, 0.5027, 0.2709], ["H", "2i", 0.0122, 0.9826, 0.8374], ["H", "2i", 0.0354, 0.3618, 0.8313], ["H", "2i", 0.0528, 0.3805, 0.3309], ["H", "2i", 0.099, 0.7775, 0.7278], ["H", "2i", 0.118, 0.0488, 0.2337], ["H", "2i", 0.1732, 0.5335, 0.9339], ["H", "2i", 0.2083, 0.2711, 0.0343], ["H", "2i", 0.2319, 0.8229, 0.7825], ["H", "2i", 0.2933, 0.6359, 0.0364], ["H", "2i", 0.3576, 0.1113, 0.2412], ["H", "2i", 0.4193, 0.2787, 0.5561], ["H", "2i", 0.4446, 0.5784, 0.6633], ["H", "2i", 0.4682, 0.2152, 0.349], ["H", "2i", 0.4771, 0.4205, 0.8028], ["O", "2i", 0.2677, 0.8164, 0.1654], ["O", "2i", 0.2964, 0.9025, 0.4948], ["N", "2i", 0.007, 0.8779, 0.3777], ["N", "2i", 0.1043, 0.1067, 0.5187], ["N", "2i", 0.3353, 0.5739, 0.3481], ["Br", "2i", 0.3052, 0.097, 0.8456]]}}, "values": {"formation_energy_eV_per_atom": -0.077, "energy_above_hull_meV_per_atom": 266, "cohesive_energy_eV_per_atom": 5.16, "band_gap_eV": 1.75, "gap_is_direct": false, "least_direct_gap_eV": 1.76, "density_g_per_cm3": 1.72, "volume_Å3_per_atom": 9.79, "magnetic_order": "none", "covalent_groups_of_non_metals_per_formula_unit": {"C18H14BrN3O2": 1}, "dimensions_of_bonding": 0, "is_polar": false, "nearest_neighbours_Å": {"C–H": 1.08, "C–O": 1.22, "C–N": 1.31, "N–N": 1.33, "C–C": 1.38, "C–Br": 1.9}, "neighbours": {"C1 and C18": "2 H at 1.09 Å (109° apart), 1 N at 1.46 to 1.50 Å and 1 C at 1.51 Å (N–C–C 102 to 111°)", "C2, C3, C9, C11, C13, C14, C15 and C17": "1 H at 1.08 to 1.09 Å and 2 C at 1.38 to 1.40 Å (C–C–C 116 to 121°)", "C4 and C12": "1 N at 1.31 to 1.39 Å and 2 C at 1.38 to 1.49 Å", "C5 and C16": "3 C at 1.39 to 1.51 Å", "C6": "2 H at 1.09 Å (109° apart) and 2 C at 1.51 and 1.52 Å (C–C–C 104°)", "C7 and C10": "1 O at 1.22 Å, 1 N at 1.37 to 1.38 Å and 1 C at 1.49 to 1.52 Å", "C8": "2 C at 1.39 and 1.40 Å (123° apart) and 1 Br at 1.90 Å", "H1, H2, H3, H4, H5, H6, H7, H8, H9, H10, H11, H12, H13 and H14": "1 C at 1.08 to 1.09 Å", "O1 and O2": "1 C at 1.22 Å", "N1": "2 C at 1.31 and 1.50 Å and 1 N at 1.33 Å", "N2": "1 N at 1.33 Å and 1 C at 1.37 Å (N–N–C 108°)", "N3": "3 C (1 at 1.38, 1 at 1.39 and 1 at 1.46 Å)", "Br": "1 C at 1.90 Å"}, "lowest_mixture_of_other_formulas": [{"formula": "C", "share_of_atoms": 0.474}, {"formula": "NH3·H2O", "space_group": "Pbca", "share_of_atoms": 0.368, "formation_energy_eV_per_atom": -0.675}, {"formula": "NH4Br", "space_group": "P-43m", "share_of_atoms": 0.158, "formation_energy_eV_per_atom": -0.6, "structure_is_from": "the Materials Project"}], "energy_above_that_mixture_meV_per_atom": 266}, "measured": ["Measured at 100 K: a = 8.289 Å, b = 10.319 Å, c = 10.725 Å, α = 62.24°, β = 79.44° and γ = 71.47° (Wang et al., Organic letters, 2017; COD 1545141). The relaxed volume is 3.3% smaller. In the measured cell, the relaxed fractional coordinates put every atom but H within 0.07 Å of its measured place, and every H within 0.21 Å. A measured place of H is often rough, above all where it was found with X-rays, which hardly see H and put it too near the atom that it is bonded to."], "notes_on_the_results": {"notes": ["DFT reaches this structure both by itself and after a learned potential has taken the relaxation's first steps. No distortion of lower symmetry was looked for, except any that an order of spins or orbitals brings, so the crystal may be unstable against one.", "The strongest bonds, judged by their lengths, form separate C₁₈H₁₄O₂N₃Br groups, and the shortest contact between those is H–H at 2.09 Å. Between atoms other than H it is O–N at 2.97 Å.", "No moments survive from a start with parallel spins.", "The band gap is indirect, from the zone-boundary point k = (0, 0, 0.5) to the zone-boundary point k = (0.5, 0.5, 0.5). The least direct gap lies at Γ. Here k is in the reciprocal axes of the conventional cell.", "In our tests on crystals of molecules, so narrow a gap in r²SCAN+rVV10 was typically 25 to 40% narrower than HSE06's, which may itself be too narrow."]}, "run_times": {"relaxation_and_ground_state": ["The learned potential PET-MAD, first guess at the structure, which DFT may not use (76 atoms): 50 s on 4 vCPUs (Intel Xeon).", "r²SCAN+rVV10 single point, 2 runs (76 atoms, spin-polarised): 20 s (12 k-points) and 32 s (18 k-points) on 16 vCPUs (Intel Xeon).", "r²SCAN+rVV10 relaxation, 4 runs (76 atoms): from 21 s (18 k-points, 2 steps) to 70 s (12 k-points, 15 steps) on 16 vCPUs (Intel Xeon), summing to 3.1 min.", "r²SCAN+rVV10 single point with band energies, 3 runs (76 atoms, 18 k-points): from 34 s (bands at 15 k-points) to 52 s (bands at 69 k-points) on 16 vCPUs (Intel Xeon), summing to 2.0 min.", "Together these used 1.7 vCPU-hours."]}}